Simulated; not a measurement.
{"formula": "NiWO4", "space_group": "P2/c", "property": "a calculation that gave no result", "of": {"calculation": "a search for hops in a learned potential", "settings": {"ion": "Ni", "by": "interstitial"}}, "method": {"name": "a search for hops in a learned potential, for the crystal as relaxed in r²SCAN+U (U = 2.4 eV on Ni and 3 eV on W)", "program": "UPET 0.3.1, and the DFT code"}, "notes": ["The remaining notes are on the crystal's structure and ground state.", "In our tests on oxides of divalent Mn or Ni, the gap in r²SCAN with a U was mostly too narrow, by up to 1.8 eV.", "r²SCAN+U can choose the wrong magnetic order, or give one to a crystal that really has none."], "structure": {"cell": {"a": 4.611, "b": 5.674, "c": 4.918, "beta": 89.97}, "sites": [["Ni", "2e", 0, 0.158, 0.25], ["W", "2f", 0.5, 0.6799, 0.25], ["O", "4g", 0.2421, 0.1227, 0.5967], ["O", "4g", 0.2809, 0.392, 0.068]], "relaxed_in": "r²SCAN+U (U = 2.4 eV on Ni and 3 eV on W)", "starting_structure": "a measured one from the Crystallography Open Database"}, "ground_state": {"method": "r²SCAN+U", "program": "dft", "energy_above_hull_meV_per_atom": 0, "magnetic_order": "antiferromagnetic"}, "notes_on_the_results": {"notes": ["No barrier is given for interstitial Ni, since the search in the learned potential failed to reach the saddle of a hop that may decide the barrier. So DFT had no sound path to calculate. The search ran in the learned potential PET-OMat, in a supercell of 48 atoms that repeats every 7.5 Å, with the crystal's lattice held. The interstitial and its saddles were then relaxed again in a cell of 288 atoms (15.0 Å), whose energies are given. The potential has no notion of charge. The interstitial can rest in several forms. Form A is at (0.00, 0.60, 0.25), with 6 O at 1.97 to 2.03 Å and 2 W at 2.59 Å. Form B, which is 0.03 eV higher, is at (0.50, 0.12, 0.25), with 6 O at 2.00 to 2.04 Å and 3 W at 2.64 to 2.80 Å. Energies are counted from the interstitial's lowest form. The interstitial's lowest hops are one from form B to form B, in which 2 atoms move together, by 3.72 and 2.32 Å, with its saddle at 1.16 eV (1.90 in the smaller cell); one from form A to form A, of 2.69 Å in the bc plane, at 1.45 eV (1.13 in the smaller cell); one from form B to form B, of 2.81 Å along ⟨012⟩, at 2.17 eV (1.77 in the smaller cell); one from form A to form B, in which 2 atoms move together, by 2.82 and 2.32 Å, at 2.42 eV; one from form B to form B, in which 2 atoms move together, by 3.72 and 2.31 Å, at 2.45 eV (1.90 in the smaller cell). Of 21 candidate hops, 14 were followed to a saddle, and 6 of those proved to be several hops in a row. As the potential relaxes them, without DFT, the hops that it followed to a saddle cross the crystal along [201] at 1.16 eV, which fails a check and may be far off. That figure doesn't count as a value. Halfway along, and roughly relaxed by the potential in the smaller cell, one hop whose saddle wasn't reached lies at 1.06 eV. The search broke down there, so that is no result. Its band had its highest image at 13.69 eV when given up, which is no result either. Every barrier, place, length and energy here, but the perfect crystal's, comes from structures that the learned potential relaxed and DFT didn't. Fixed settings of the search for hops, unless a run says otherwise: BFGS relaxes the defect's forms to 0.015 eV/Å or for 150 steps, whichever comes first. Each hop is first relaxed halfway along, in up to 5 of the roomiest ways past the atoms in between. Only hops that may bear on a barrier, and a few more, get a band, by one of those ways. Another way gets one only if its middle lies below that band's top, so a lower way can be missed. A band starts with 5 to 9 images between its ends, and has springs of 1 eV/Å² and the improved tangent. FIRE moves it to 0.3 eV/Å or for 25 steps, and then, with its top image climbing and looser limits for the others, to 0.04 eV/Å or for 80 steps. A band that passes a resting place is split there. A top image that hasn't settled is then moved on its own, by BFGS. A hop is given up if its ends relax to other places, if over 0.12 eV/Å is left on its top image, or if an atom jumps over 2.2 Å between images. In a larger cell BFGS relaxes each form and saddle to 0.01 eV/Å or for 110 steps, with a saddle kept from moving along its band. Any band still running 120 minutes into the search is stopped, and so is any relaxation at 180 minutes. Within one search, any second potential only recalculates the energies, with no atom moved, and its figures aren't given here."]}, "run_times": {"this_calculation": ["The learned potential PET-OMat, relaxations and nudged elastic bands for an interstitial's hops, then single points of the smaller cell in MACE-MPA-0 (49 atoms, at least 14 paths, minima and saddles relaxed again with 289 atoms): 51 min on 16 vCPUs (AMD EPYC)."]}}